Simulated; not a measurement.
{"material": "amorphous Sb₅₉Te₂₃Se₁₈", "nominal_atomic_percent": {"Sb": 59.0, "Se": 18.0, "Te": 23.0}, "how_its_cells_were_made": "A learned potential (a NEP) cooled 6 melts of about 100 atoms (starting temperature 1200 K) at 0.7 to 6.3 K/ps, under 0.3 GPa, and another, PET-MAD, annealed them. VASP, in r²SCAN+rVV10 without spin, then relaxed each glass's atoms and volume at 0 K. The melts were cooled under a load, which was chosen to bring six trial glasses near their measured densities. So fast a quench leaves more disorder than a real glass has, and the composition may really crystallise or unmix.", "cell": "Number 1 of 6. One cell's values scatter about the glass's.", "atoms_in_the_cell": {"Sb": 58, "Se": 18, "Te": 23}, "structure": {"method": "A learned potential's quench, last relaxed in r²SCAN+rVV10 by our DFT code.", "cubic_cell_side_angstrom": 14.774, "positions_angstrom": {"Sb": [[7.45, 3.33, 3.79], [9.92, 14.35, 1.32], [9.34, 7.2, 5.03], [2.82, 8.72, 11.01], [14.07, 11.38, 12.35], [11.88, 12.41, 13.96], [11.21, 10.26, 7.07], [0.8, 4.9, 9.85], [14.77, 0.84, 11.33], [5.48, 6.68, 2.55], [9.65, 9.8, 1.97], [10.16, 6.75, 12.67], [1.97, 13.98, 1.3], [7.07, 1.78, 6.19], [12.98, 6.82, 4.4], [10.18, 11.88, 10.55], [0.82, 3.7, 5.63], [2.78, 12.31, 7.17], [4.65, 0.18, 1.79], [14.69, 7.63, 12.05], [9.74, 2.58, 13.57], [1.75, 1.1, 4.73], [3.5, 5.36, 11.69], [8.71, 12.72, 8.19], [7.25, 11.01, 14.24], [8.28, 4.61, 9.38], [12.79, 12.82, 9.43], [1.54, 11.75, 3.37], [10.36, 0.35, 4.12], [5.46, 1.38, 14.04], [12.42, 9.22, 11.15], [3.7, 8.54, 5.33], [12.91, 8.61, 0.69], [4.14, 13.06, 10.98], [5.36, 9.54, 3.18], [8.06, 0.38, 9.67], [1.35, 6.02, 1.91], [9.96, 14.51, 11.75], [8.73, 8.96, 9.08], [5.74, 9.29, 12.07], [13.22, 5.45, 8.24], [7.65, 7.24, 11.14], [3.22, 9.68, 1.26], [13.86, 13.02, 4.53], [14.33, 3.54, 12.12], [13.7, 0.12, 13.94], [4.9, 6.45, 9.26], [11.33, 13.2, 6.98], [3.45, 2.57, 2.84], [13.12, 2.87, 6.85], [6.41, 11.43, 10.22], [0.28, 1.51, 1.29], [6.47, 8.5, 7.26], [3.17, 5.96, 4.19], [10.29, 3.14, 3.28], [4.11, 2.77, 10.11], [6.05, 5.23, 13.12], [2.0, 3.61, 13.64]], "Se": [[7.44, 8.72, 0.92], [5.2, 3.77, 0.35], [5.26, 10.64, 7.89], [12.03, 2.31, 14.73], [2.68, 7.64, 8.59], [11.01, 7.37, 1.98], [4.18, 2.09, 5.29], [3.03, 1.44, 12.66], [5.16, 4.2, 8.04], [8.2, 1.55, 0.78], [11.25, 4.26, 5.48], [0.0, 8.17, 2.76], [8.14, 9.45, 5.27], [7.92, 14.46, 4.94], [1.24, 13.17, 13.73], [14.65, 6.76, 6.48], [13.6, 0.63, 3.37], [0.64, 9.54, 13.7]], "Te": [[3.8, 12.93, 4.51], [1.96, 11.27, 10.08], [13.58, 9.79, 8.65], [4.04, 7.19, 0.02], [6.94, 2.94, 11.46], [4.42, 11.64, 14.4], [14.15, 4.36, 3.12], [13.34, 6.11, 14.07], [9.05, 5.11, 14.72], [10.29, 9.91, 13.93], [4.37, 14.63, 8.63], [1.36, 10.01, 5.86], [9.45, 2.24, 7.89], [1.5, 2.5, 8.55], [6.97, 5.67, 5.34], [0.35, 13.88, 7.05], [7.09, 13.65, 12.5], [10.72, 4.54, 10.88], [12.4, 11.75, 1.88], [7.89, 12.5, 1.97], [12.47, 9.9, 4.65], [12.24, 0.91, 10.05], [10.18, 6.9, 7.77]]}}, "density": {"method": "The volume that VASP's r²SCAN+rVV10 gave after the learned potential's quench.", "known_error": "It was about 4% under the measured density in 32 chalcogenide glasses and films.", "g_per_cm3": 5.88}, "thermal_conductivity": {"method": "Calculated by the harmonic theory of Allen and Feldman, in r²SCAN+rVV10 without spin, by our plane-wave PAW DFT code. That relaxed the cell's atoms again at its volume, to 0.003 eV/Å, and found its force constants by perturbation theory, at 300 eV and Γ. They were interpolated to 4×4×4 wavevectors. The long-ranged forces of the Born charges are left out in this cell, where the filled and empty levels at that k-point, which may be a defect's, lie within 0.5 eV, and the levels there are smeared by 0.05 eV. A mode's diffusivity sums its couplings to the others by the heat flux, and we gave that sum's delta function a Gaussian's standard deviation of 0.29 meV, which is four spacings of the lower half of the modes. The modes have Bose–Einstein statistics, and the structure is frozen at every temperature. Anharmonicity, the long free paths of sound waves, any electrons' heat and a film's interfaces are left out.", "known_error": "It usually reads low, and it failed its check on changes. For about 35 chalcogenide glasses and films at room temperature, it gave a median of about 0.75 of the measured value, and 0.6 to 1.15 for eight in ten. Most bulk selenides read about 0.7, as did Ge₂Sb₂Te₅, the best-measured film, while one laboratory's films and two Te-rich glasses mostly read high. It followed the changes among bulk Ge–Ga–Se glasses, but among like tellurides it did worse than assuming none. Other temperatures are unchecked, and many such glasses soften or crystallise below 600 K.", "cautions": ["Some of these results are doubtful; see the notes after them."], "at_300_k_w_per_m_k": 0.181, "along_x_y_and_z_at_300_k_w_per_m_k": [0.186, 0.183, 0.175], "by_temperature_w_per_m_k": {"100 K": 0.17, "150 K": 0.177, "200 K": 0.179, "250 K": 0.181, "300 K": 0.181, "400 K": 0.182, "500 K": 0.182, "600 K": 0.182}, "notes_on_the_results": {"cautions": ["In this cell, some interpolated modes away from Γ are imaginary, and are left out."]}}, "notes_on_the_results": {"remarks": ["3 of the 6 melts showed Bragg peaks at first, and ended amorphous only when cooled again, faster."]}, "run_times": ["r²SCAN+rVV10 relaxation, perturbation theory and Allen–Feldman sums in our DFT code (99 atoms): 1,042 s on 16 vCPUs (AMD EPYC)."]}